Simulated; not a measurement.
{"formula": "Tl3BrCl2", "space_group": "Immm", "property": "relaxed structure and formation energy", "method": {"name": "r²SCAN+rVV10", "program": "our DFT code"}, "notes": ["A learned potential took the relaxation's first steps, and DFT finished it. No distortion of lower symmetry was looked for, except any that an order of spins or orbitals brings, so the crystal may be unstable against one.", "The values with spin–orbit coupling rest on a further run, with no atom moved. All the others leave it out. In our tests on six compounds, our DFT code and VASP differed by 0.01 eV per atom on average in the coupling's effect on the formation energy.", "The hull is built from a list of measured and predicted phases of these elements, in the same method. Most of those were relaxed by a learned potential and then loosely by DFT, which in a few left the potential's cell as it was.", "Without spin–orbit coupling, which lowers free atoms of Tl, Pb, Bi and Po, the cohesive energy is too high.", "A label such as Tl1 counts that element's sites, in the structure's order.", "The formation energy is relative to hcp Tl, solid Br₂ and Cl₂ molecules.", "Our list of phases has no other structure of this formula, so none was compared.", "Without spin–orbit coupling, the gap in r²SCAN+rVV10 of a halide of Tl or Pb is typically about 10% too narrow.", "With spin–orbit coupling a gap in r²SCAN+rVV10 is usually too narrow, so it needn't be nearer the real one than the gap without."], "structure": {"cell": {"a": 4.561, "b": 6.453, "c": 13.636}, "sites": [["Tl", "2a", 0, 0, 0], ["Tl", "4i", 0, 0, 0.3252], ["Br", "2d", 0.5, 0, 0.5], ["Cl", "4j", 0.5, 0, 0.164]], "relaxed_in": "r²SCAN+rVV10", "before_relaxation": {"source": "a calculated one from the Alexandria database", "space_group": "Immm", "cell": {"a": 4.65, "b": 6.602, "c": 13.969}, "sites": [["Tl", "2a", 0, 0, 0], ["Tl", "4i", 0, 0, 0.3262], ["Br", "2d", 0.5, 0, 0.5], ["Cl", "4j", 0.5, 0, 0.1652]]}}, "values": {"formation_energy_eV_per_atom": -1.088, "energy_above_hull_meV_per_atom": 40, "cohesive_energy_eV_per_atom": 2.95, "band_gap_eV": 2.4, "gap_is_direct": true, "least_direct_gap_eV": 2.4, "density_g_per_cm3": 6.32, "volume_Å3_per_atom": 33.45, "magnetic_order": "none", "formation_energy_with_spin_orbit_eV_per_atom": -1.001, "band_gap_with_spin_orbit_eV": 2.18, "least_direct_gap_with_spin_orbit_eV": 2.18, "dimensions_of_bonding": 3, "is_polar": false, "nearest_neighbours_Å": {"Tl–Cl": 3.17, "Tl–Br": 3.23}, "neighbours": {"Tl1": "4 Cl at 3.19 Å and 2 Br at 3.23 Å [TlCl₄Br₂ octahedron]", "Tl2": "4 Cl (2 at 3.17 and 2 at 3.23 Å) and 2 Br at 3.30 Å [TlCl₄Br₂ octahedron]", "Br": "6 Tl (2 at 3.23 and 4 at 3.30 Å)", "Cl": "6 Tl (2 at 3.17, 2 at 3.19 and 2 at 3.23 Å)"}, "lowest_mixture_of_other_formulas": [{"formula": "TlCl", "space_group": "Pm-3m", "share_of_atoms": 0.667, "formation_energy_eV_per_atom": -1.214, "structure_is_from": "the Materials Project"}, {"formula": "TlBr", "space_group": "Pm-3m", "share_of_atoms": 0.333, "formation_energy_eV_per_atom": -0.954, "structure_is_from": "the Materials Project"}], "energy_above_that_mixture_meV_per_atom": 40}, "notes_on_the_results": {"notes": ["Through its 2 Br and 4 Cl, each Tl shares edges with 12 Tl, and corners with 6 Tl (Tl–Cl/Br–Tl 175 to 180°).", "The relaxed crystal is itself among the listed phases, one from Alexandria.", "No moments survive from a start with parallel spins.", "The band gap is direct, at the zone-boundary point k = (0.5, 0.5, 0). Here k is in the reciprocal axes of the conventional cell."], "on_the_method": {"known_error": "On compounds with a large volume per atom in our tests, it missed measured formation enthalpies by 0.06 eV per atom and volumes by 1.7% on average. Its competing phases and elements may have used any of our builds. Put on one zero, their energies agreed within 0.13 meV per atom in nine of ten, but about one magnetic run in fifty ended in another state."}}, "run_times": {"relaxation_and_ground_state": ["The learned potential PET-MAD, first guess at the structure, which DFT may not use (6 atoms): 12 s on 4 vCPUs (Intel Xeon).", "Our DFT code, r²SCAN+rVV10 single point, 2 runs (6 atoms): 5 s (36 k-points) and 7 s (48 k-points, spin-polarised) on 4 vCPUs (Intel Xeon).", "Our DFT code, r²SCAN+rVV10 relaxation (6 atoms, 48 k-points, 8 steps): 12 s on 4 vCPUs (AMD EPYC).", "Our DFT code, r²SCAN+rVV10 relaxation (6 atoms, 192 k-points, 4 steps): 5 s on 16 vCPUs (AMD EPYC).", "Our DFT code, r²SCAN+rVV10 single point with band energies, 2 runs (6 atoms, 48 k-points): 6 s (bands at 36 k-points) and 11 s (bands at 78 k-points) on 4 vCPUs.", "Our DFT code, r²SCAN+rVV10+SOC single point with band energies (6 atoms, 36 k-points, bands at 8 k-points): 7 s on 4 vCPUs (AMD EPYC).", "Our DFT code, r²SCAN+rVV10+SOC single point with band energies (6 atoms, 36 k-points, with a search for the band edges over many further k-points): 7 s on 16 vCPUs (Intel Xeon).", "Together these used 7.2 vCPU-minutes."]}}